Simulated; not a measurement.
{"formula": "BaMnSiSe4", "space_group": "P2_1/m", "property": "band gap", "method": {"name": "HSE06, without phonons or spin–orbit coupling", "program": "dft", "known_error": "In our tests on eight chalcogenides of divalent manganese, HSE06 missed the measured gap by 0.3 eV on average, and was about 1 eV too narrow in the one oxide."}, "notes": ["Whether the gap is direct is judged in the zone of the magnetic cell, which is twice as large as the crystal's primitive cell and folds its bands.", "The remaining notes are on the crystal's structure and ground state.", "r²SCAN+rVV10 can choose the wrong magnetic order, or give one to a crystal that really has none."], "values": {"band_gap_eV": 2.35, "gap_type": "indirect", "least_direct_gap_eV": 2.49}, "structure": {"cell": {"a": 6.25, "b": 7.084, "c": 8.663, "beta": 105.61}, "sites": [["Ba", "2e", 0.2371, 0.25, 0.0638], ["Mn", "2e", 0.1671, 0.25, 0.5134], ["Si", "2e", 0.7814, 0.25, 0.6826], ["Se", "2e", 0.5327, 0.25, 0.4423], ["Se", "2e", 0.6613, 0.25, 0.9049], ["Se", "4f", 0.034, 0.0071, 0.7115]], "relaxed_in": "r²SCAN+rVV10", "starting_structure": "a calculated one from the Alexandria database"}, "ground_state": {"method": "r²SCAN+rVV10", "program": "dft", "energy_above_hull_meV_per_atom": 69, "band_gap_eV": 1.74, "magnetic_order": "antiferromagnetic"}, "run_times": {"this_property": ["HSE06 single point with band energies (28 atoms, 12 k-points, bands at 5 k-points, spin-polarised): 66 s on 32 vCPUs (AMD EPYC)."]}}